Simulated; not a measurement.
{"series": "the dangling bond left at site 174 in a stack of Si₃N₄ on the polar faces of Al₀.₂₅Ga₀.₇₅N, and in stacks of the same bonding, by the channel's share of Al", "what_changes": "the channel's share of Al", "about": "These values are gathered from the members' own records, and the series may have further members that aren't given here. A pair of members is compared in the methods that have both. The methods disagree on it if two put it in opposite orders, each by more than any stated margin, and it's otherwise too close to tell if one is within that margin. Signs are counted likewise. A percentage is null where the mean size is within the margin. Agreement between methods doesn't show that they're right.", "quantities": [{"quantity": "the level 0/−1, in eV over the valence edge that each member names", "methods_and_checks": ["Plane-wave PAW DFT, with waves that fade out about a cutoff of 510 eV and end at 561, the one k-point (¼, ¼, ¼) and 0.01 eV of Gaussian smearing. The meta-GGA r²SCAN and the screened hybrid HSE06 each relaxed all the atoms, at a fixed lattice. Each cell is a periodic stack of 200 to 350 atoms or so, and a charge's images are corrected for in a model of layered dielectrics. Each charge has the lowest form that a search found near that site with the charge kept at the defect. Where a level lies outside the stack's gap, one of its charges is only metastable, and may lie several eV over a form that gives its carrier to the bands. A layer's band edges are calculated apart, in the same functional on a k-mesh, and lined up by the potential at its inner atoms. They are the bulk material's, and lack a thin layer's confinement, though a monolayer's are those of the lone sheet. A crystal's have r²SCAN's shift from spin–orbit coupling, which nothing else has, and a glass's lie in the tails of its bands. Against 10 measured levels of dangling bonds at Si and SiC under SiO₂, HSE06 was 0.58 eV off on average (28% of the gap). That failed our check, as it did no better between like cases than predicting no change. On Si its +1/0 levels were on average 0.31 eV too low (28%), and its 0/−1 levels 0.13 eV too high (12%). On SiC those of a C adatom over a second-layer C, which may not be the measured centre, were 2.01 eV too high (62%). On the hollow site, which was tried afterwards, its +1/0 level was 0.43 eV too low (13%), and its 0/−1 level 0.92 eV too high (28%). Against 46 measured levels of main-group defects in bulk crystals, placed in the middle of such stacks' channels, HSE06 gave a value for 43, and was 0.13 eV off on average (7% of the gap). That missed our marks, but beat predicting no change between like cases. Against 24 measured levels of transition metals placed likewise, HSE06 was 0.18 eV off on average (13% of the gap). That passed our check. Against 9 measured levels in insulators, which are less surely assigned, HSE06 gave a value for 7, and was 0.54 eV off on average (8% of the insulator's calculated gap), mostly too low. That missed our marks, but beat predicting no change between like cases. Against 36 measured valence offsets at insulators, HSE06 was 0.73 eV off on average (36% of their size), mostly too low. That missed our marks, but beat predicting no change between like cases. HSE06's isotropic hyperfine couplings were a median of 22% from 9 measured ones. That missed our marks, but beat predicting no change between like cases."], "members": [{"member": "0%: a dangling bond on N, backed by three Ga, 1.0 Å into the GaN from interface 2, the N face, (000-1), of GaN under Si₃N₄ (at H174), from the valence edge of GaN", "HSE06": 1.38, "HISS": 1.78, "TASK": 0.91, "r²SCAN": 0.92}, {"member": "25%: a dangling bond on N, backed by three Ga, 1.0 Å into the Al₀.₂₅Ga₀.₇₅N from interface 2, the N face, (000-1), of Al₀.₂₅Ga₀.₇₅N under Si₃N₄ (at H174), from the valence edge of Al₀.₂₅Ga₀.₇₅N", "HSE06": 1.59, "HISS": 2.01, "TASK": 1.12, "r²SCAN": 1.13}], "agreement": {"margin": 0.05, "HISS against HSE06": {"on_each_member's_sign": {"agree": 2, "disagree": 0}, "on_each_pair's_order": {"agree": 1, "disagree": 0}, "mean_difference": 0.41, "mean_absolute_difference_as_percent_of_the_mean_size": 27.6, "mean_absolute_difference_in_changes_between_members_as_percent_of_their_mean_size": 9.5}, "TASK against HSE06": {"on_each_member's_sign": {"agree": 2, "disagree": 0}, "on_each_pair's_order": {"agree": 1, "disagree": 0}, "mean_difference": -0.47, "mean_absolute_difference_as_percent_of_the_mean_size": 31.6, "mean_absolute_difference_in_changes_between_members_as_percent_of_their_mean_size": 0.0}, "r²SCAN against HSE06": {"on_each_member's_sign": {"agree": 2, "disagree": 0}, "on_each_pair's_order": {"agree": 1, "disagree": 0}, "mean_difference": -0.46, "mean_absolute_difference_as_percent_of_the_mean_size": 31.0, "mean_absolute_difference_in_changes_between_members_as_percent_of_their_mean_size": 0.0}}}, {"quantity": "the formation energy of charge 0, in eV, from the site with its H, with atoms exchanged with their elements", "methods_and_checks": ["Plane-wave PAW DFT, with waves that fade out about a cutoff of 510 eV and end at 561, the one k-point (¼, ¼, ¼) and 0.01 eV of Gaussian smearing. The meta-GGA r²SCAN and the screened hybrid HSE06 each relaxed all the atoms, at a fixed lattice. Each cell is a periodic stack of 200 to 350 atoms or so, and a charge's images are corrected for in a model of layered dielectrics. Each charge has the lowest form that a search found near that site with the charge kept at the defect. Where a level lies outside the stack's gap, one of its charges is only metastable, and may lie several eV over a form that gives its carrier to the bands. A layer's band edges are calculated apart, in the same functional on a k-mesh, and lined up by the potential at its inner atoms. They are the bulk material's, and lack a thin layer's confinement, though a monolayer's are those of the lone sheet. A crystal's have r²SCAN's shift from spin–orbit coupling, which nothing else has, and a glass's lie in the tails of its bands. Against 10 measured levels of dangling bonds at Si and SiC under SiO₂, HSE06 was 0.58 eV off on average (28% of the gap). That failed our check, as it did no better between like cases than predicting no change. On Si its +1/0 levels were on average 0.31 eV too low (28%), and its 0/−1 levels 0.13 eV too high (12%). On SiC those of a C adatom over a second-layer C, which may not be the measured centre, were 2.01 eV too high (62%). On the hollow site, which was tried afterwards, its +1/0 level was 0.43 eV too low (13%), and its 0/−1 level 0.92 eV too high (28%). Against 46 measured levels of main-group defects in bulk crystals, placed in the middle of such stacks' channels, HSE06 gave a value for 43, and was 0.13 eV off on average (7% of the gap). That missed our marks, but beat predicting no change between like cases. Against 24 measured levels of transition metals placed likewise, HSE06 was 0.18 eV off on average (13% of the gap). That passed our check. Against 9 measured levels in insulators, which are less surely assigned, HSE06 gave a value for 7, and was 0.54 eV off on average (8% of the insulator's calculated gap), mostly too low. That missed our marks, but beat predicting no change between like cases. Against 36 measured valence offsets at insulators, HSE06 was 0.73 eV off on average (36% of their size), mostly too low. That missed our marks, but beat predicting no change between like cases. HSE06's isotropic hyperfine couplings were a median of 22% from 9 measured ones. That missed our marks, but beat predicting no change between like cases."], "members": [{"member": "0%: a dangling bond on N, backed by three Ga, 1.0 Å into the GaN from interface 2, the N face, (000-1), of GaN under Si₃N₄ (at H174), from the valence edge of GaN", "HSE06": 2.48, "HISS": 2.56, "r²SCAN": 2.28}, {"member": "25%: a dangling bond on N, backed by three Ga, 1.0 Å into the Al₀.₂₅Ga₀.₇₅N from interface 2, the N face, (000-1), of Al₀.₂₅Ga₀.₇₅N under Si₃N₄ (at H174), from the valence edge of Al₀.₂₅Ga₀.₇₅N", "HSE06": 2.47, "HISS": 2.56, "r²SCAN": 2.27}], "agreement": {"margin": 0.05, "all methods": {"on_each_member's_sign": {"agree": 2, "disagree": 0}, "on_each_pair's_order": {"agree": 0, "disagree": 0, "too_close_to_tell": 1}}, "HISS against HSE06": {"on_each_member's_sign": {"agree": 2, "disagree": 0}, "on_each_pair's_order": {"agree": 0, "disagree": 0, "too_close_to_tell": 1}, "mean_difference": 0.085, "mean_absolute_difference_as_percent_of_the_mean_size": 3.4, "mean_absolute_difference_in_changes_between_members_as_percent_of_their_mean_size": null}, "r²SCAN against HSE06": {"on_each_member's_sign": {"agree": 2, "disagree": 0}, "on_each_pair's_order": {"agree": 0, "disagree": 0, "too_close_to_tell": 1}, "mean_difference": -0.2, "mean_absolute_difference_as_percent_of_the_mean_size": 8.1, "mean_absolute_difference_in_changes_between_members_as_percent_of_their_mean_size": null}}}, {"quantity": "the formation energy of charge −1, in eV, from the site with its H, with atoms exchanged with their elements and the Fermi level at the valence edge that each member names", "methods_and_checks": ["Plane-wave PAW DFT, with waves that fade out about a cutoff of 510 eV and end at 561, the one k-point (¼, ¼, ¼) and 0.01 eV of Gaussian smearing. The meta-GGA r²SCAN and the screened hybrid HSE06 each relaxed all the atoms, at a fixed lattice. Each cell is a periodic stack of 200 to 350 atoms or so, and a charge's images are corrected for in a model of layered dielectrics. Each charge has the lowest form that a search found near that site with the charge kept at the defect. Where a level lies outside the stack's gap, one of its charges is only metastable, and may lie several eV over a form that gives its carrier to the bands. A layer's band edges are calculated apart, in the same functional on a k-mesh, and lined up by the potential at its inner atoms. They are the bulk material's, and lack a thin layer's confinement, though a monolayer's are those of the lone sheet. A crystal's have r²SCAN's shift from spin–orbit coupling, which nothing else has, and a glass's lie in the tails of its bands. Against 10 measured levels of dangling bonds at Si and SiC under SiO₂, HSE06 was 0.58 eV off on average (28% of the gap). That failed our check, as it did no better between like cases than predicting no change. On Si its +1/0 levels were on average 0.31 eV too low (28%), and its 0/−1 levels 0.13 eV too high (12%). On SiC those of a C adatom over a second-layer C, which may not be the measured centre, were 2.01 eV too high (62%). On the hollow site, which was tried afterwards, its +1/0 level was 0.43 eV too low (13%), and its 0/−1 level 0.92 eV too high (28%). Against 46 measured levels of main-group defects in bulk crystals, placed in the middle of such stacks' channels, HSE06 gave a value for 43, and was 0.13 eV off on average (7% of the gap). That missed our marks, but beat predicting no change between like cases. Against 24 measured levels of transition metals placed likewise, HSE06 was 0.18 eV off on average (13% of the gap). That passed our check. Against 9 measured levels in insulators, which are less surely assigned, HSE06 gave a value for 7, and was 0.54 eV off on average (8% of the insulator's calculated gap), mostly too low. That missed our marks, but beat predicting no change between like cases. Against 36 measured valence offsets at insulators, HSE06 was 0.73 eV off on average (36% of their size), mostly too low. That missed our marks, but beat predicting no change between like cases. HSE06's isotropic hyperfine couplings were a median of 22% from 9 measured ones. That missed our marks, but beat predicting no change between like cases."], "members": [{"member": "0%: a dangling bond on N, backed by three Ga, 1.0 Å into the GaN from interface 2, the N face, (000-1), of GaN under Si₃N₄ (at H174), from the valence edge of GaN", "HSE06": 3.85, "HISS": 4.35, "r²SCAN": 3.2}, {"member": "25%: a dangling bond on N, backed by three Ga, 1.0 Å into the Al₀.₂₅Ga₀.₇₅N from interface 2, the N face, (000-1), of Al₀.₂₅Ga₀.₇₅N under Si₃N₄ (at H174), from the valence edge of Al₀.₂₅Ga₀.₇₅N", "HSE06": 4.05, "HISS": 4.57, "r²SCAN": 3.39}], "agreement": {"margin": 0.05, "all methods": {"on_each_member's_sign": {"agree": 2, "disagree": 0}, "on_each_pair's_order": {"agree": 1, "disagree": 0}}, "HISS against HSE06": {"on_each_member's_sign": {"agree": 2, "disagree": 0}, "on_each_pair's_order": {"agree": 1, "disagree": 0}, "mean_difference": 0.51, "mean_absolute_difference_as_percent_of_the_mean_size": 12.9, "mean_absolute_difference_in_changes_between_members_as_percent_of_their_mean_size": 10.0}, "r²SCAN against HSE06": {"on_each_member's_sign": {"agree": 2, "disagree": 0}, "on_each_pair's_order": {"agree": 1, "disagree": 0}, "mean_difference": -0.655, "mean_absolute_difference_as_percent_of_the_mean_size": 16.6, "mean_absolute_difference_in_changes_between_members_as_percent_of_their_mean_size": 5.0}}}]}